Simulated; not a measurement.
{"formula": "TiCr3Ga2C2", "space_group": "P3m1", "property": "electric field gradients and quadrupole couplings", "method": {"name": "r²SCAN", "program": "dft", "known_error": "In our tests on 74 crystals, none a known magnet or with a U, 83 quadrupole couplings lay typically 10% from the measured ones, but small ones can be far off, and in four salts with nearly degenerate d orbitals Fe's Mössbauer splittings were mostly 1.6 to 3 times too large."}, "notes": ["The gradients are for atoms at rest. Vzz is the tensor's principal value of largest size. A coupling is the size of eQVzz/h, for the isotope's tabulated quadrupole moment Q (Stone, IAEA, INDC(NDS)-0833, 2021). A site's number counts its element's sites in the structure's order.", "The gradients are those of the magnetic state, whose order, uneven filling of the orbitals or slight distortion can give a site a gradient or an asymmetry that the structure's symmetry forbids. Where it makes a site's atoms differ, the largest is given. An NQR line leaves out the hyperfine field of that order, which would split it.", "The remaining notes are on the crystal's structure and ground state.", "r²SCAN puts the magnetic metals Cr, Fe and Co too low in energy beside many of their compounds, so one that has been made can seem unstable, most of all where that element is among its competing phases.", "r²SCAN can give a metal moments that are too large, or that the real one lacks, and can choose the wrong order."], "caution": "The crystal's structure or ground state is in some doubt; see the notes after the results.", "values": {"sites": {"Ti": {"Vzz_1e21_V_per_m2": 2.15, "asymmetry": 0.0, "isotope": "49Ti", "quadrupole_coupling_size_MHz": 12.9, "highest_NQR_line_MHz": 2.76}, "Cr1": {"Vzz_1e21_V_per_m2": 1.54, "asymmetry": 0.0, "isotope": "53Cr", "quadrupole_coupling_size_MHz": 5.6, "highest_NQR_line_MHz": 2.8}, "Cr2": {"Vzz_1e21_V_per_m2": 1.13, "asymmetry": 0.0, "isotope": "53Cr", "quadrupole_coupling_size_MHz": 4.09, "highest_NQR_line_MHz": 2.04}, "Cr3": {"Vzz_1e21_V_per_m2": 1.1, "asymmetry": 0.0, "isotope": "53Cr", "quadrupole_coupling_size_MHz": 4.0, "highest_NQR_line_MHz": 2.0}, "Ga1": {"Vzz_1e21_V_per_m2": -15.3, "asymmetry": 0.0, "Vzz_axis": "along c", "isotope": "69Ga", "quadrupole_coupling_size_MHz": 63.1, "highest_NQR_line_MHz": 31.5}, "Ga2": {"Vzz_1e21_V_per_m2": -14.5, "asymmetry": 0.0, "Vzz_axis": "along c", "isotope": "69Ga", "quadrupole_coupling_size_MHz": 59.9, "highest_NQR_line_MHz": 30.0}, "C1": {"Vzz_1e21_V_per_m2": 0.15, "asymmetry": 0.0}, "C2": {"Vzz_1e21_V_per_m2": 0.13, "asymmetry": 0.0}}}, "structure": {"cell": {"a": 2.993, "c": 12.697}, "sites": [["Ti", "1a", 0, 0, 0], ["Cr", "1a", 0, 0, 0.3378], ["Cr", "1b", "1/3", "2/3", 0.499], ["Cr", "1b", "1/3", "2/3", 0.8269], ["Ga", "1a", 0, 0, 0.6643], ["Ga", "1b", "1/3", "2/3", 0.1724], ["C", "1c", "2/3", "1/3", 0.418], ["C", "1c", "2/3", "1/3", 0.9046]], "relaxed_in": "r²SCAN", "starting_structure": "a calculated one from the Open Quantum Materials Database"}, "ground_state": {"method": "r²SCAN", "program": "dft", "energy_above_hull_meV_per_atom": 44, "magnetic_order": "antiferromagnetic", "kind_of_order_is_decided_in_this_method": false}, "notes_on_the_results": {"notes": ["By Löwdin's projections, Ga1's p orbital along the axis of Vzz holds 1.01 electrons, and the two across it 0.62 each on average; Ga2's p orbital along the axis of Vzz holds 1.04 electrons, and the two across it 0.65 each on average. These counts move charge from anions to cations, so they compare only between sites with like neighbours, and to about 0.03 electron. In our tests such counts followed large changes of a gradient, but not always those of about 10%.", "At Ti, Cr1, Cr2, Cr3, C1 and C2, a coarser mesh of k-points may change the gradient by up to a quarter, or by 0.04 × 10²¹ V/m² where it is small.", "The remaining notes are on the crystal's structure and ground state.", "The magnetic order is undecided, since the lowest states are too close to rank with confidence."]}, "run_times": {"this_property": ["r²SCAN single point with electric field gradients, 2 runs (16 atoms, spin-polarised): 47 s (576 k-points) and 67 s (882 k-points) on 16 vCPUs (AMD EPYC).", "r²SCAN single point (16 atoms, 576 k-points, spin-polarised): 49 s on 16 vCPUs (AMD EPYC).", "Together these used 43 vCPU-minutes."]}}